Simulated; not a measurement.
{"conductor": "CuAl2 (θ phase)", "boundary": "(501)[010] symmetric tilt boundary", "disorientation_deg": 28, "series": ["The resistance of grain boundaries in CuAl2 (θ phase): symmetric tilt about [010]", "The resistance of the (501)[010] symmetric tilt boundary in θ phase conductors"], "method": "Landauer transmission at zero bias between two semi-infinite perfect crystals, from plane-wave PAW DFT in our DFT code, in r²SCAN, PBEsol and LAK (the meta-GGA of Lebeda, Aschebrock and Kümmel), all on one structure. The junction's potential comes from a slab of 252 atoms, with about 15 Å or more of each crystal, k-points that span 57 Å or more, Fermi–Dirac occupations at 300 K and no search for lower electronic states. Each crystal's potential comes from a bulk run of its own. The plane waves fade out smoothly around 450 eV in r²SCAN, 360 eV in PBEsol and 570 eV in LAK. The conductance per area, G, is averaged over the electrons' energies at 300 K, with the atoms at rest, and is summed over 609 inequivalent k-points in r²SCAN, which the program refined. With G₁ and G₂ the perfect crystals' ballistic conductances, the specific resistance is 1/G − (1/G₁ + 1/G₂)/2, a formula that takes the arriving electrons' directions to be randomised. 1 fΩ m² is 10⁻¹⁵ Ω m². In r²SCAN, PBEsol and LAK we left out the program's second self-consistent run, at 300 K and on refined k-points.", "structure_found_by": "The clean boundary is flat, ordered and at 0 K. 4,735 trials on interatomic potentials, ranked by the learned potential PET-MAD, proposed its forms, at the crystal's own composition. r²SCAN relaxed the best in a periodic bicrystal, whose boundaries are about 13 Å apart, and this is the lowest that ended soundly, or the simplest that ties with it. It was then set between two perfect crystals at r²SCAN's lattice, which were held at the offset of that bicrystal's grains, and r²SCAN relaxed the 19 Å between them again, in a slab with about 7 Å or more of each.", "tests": "On 15 ordered grain boundaries in 11 conductors, 25 Å of each crystal in the slab changed the resistance by at most 0.5%. Relaxing a region about 10 Å thicker around each of those boundaries changed its resistance by at most 2%. As a second code, SIESTA with TBtrans repeated 200 of our smaller ordered boundaries in PBEsol, on the same structures and by the same formula. Of those, 95 had a guest, and 183 were drawn at random. It gave no result on 2 more. Our DFT code's whole resistance differed from SIESTA's by a median 1.3%, and by at most 20%.", "lab_check": "We found no usable measurement of the resistance of a boundary or fault in such a compound. On elemental metals' clean boundaries this method missed its lab check, as in earlier studies, since real polycrystals resisted up to several times as much.", "doubts": ["Some of these results are doubtful; see the notes after them."], "results": {"r²SCAN": {"specific_resistance_fOhm_m2": 1.05, "conductance_per_fOhm_m2": 0.4707, "perfect_crystal's_ballistic_conductance_per_fOhm_m2": 0.935, "percent_of_channels_reflected": 49.6, "program's_estimate_of_the_k_sum's_error_in_the_conductance_percent": 0.8}, "PBEsol": {"specific_resistance_fOhm_m2": 0.986, "conductance_per_fOhm_m2": 0.4954, "perfect_crystal's_ballistic_conductance_per_fOhm_m2": 0.968, "percent_of_channels_reflected": 48.8, "program's_estimate_of_the_k_sum's_error_in_the_conductance_percent": 0.7}, "LAK": {"specific_resistance_fOhm_m2": 1.09, "conductance_per_fOhm_m2": 0.4576, "perfect_crystal's_ballistic_conductance_per_fOhm_m2": 0.917, "percent_of_channels_reflected": 50.1, "program's_estimate_of_the_k_sum's_error_in_the_conductance_percent": 0.8}}, "range_across_methods_as_percent_of_their_mean": 10.4, "resistivity_that_one_such_boundary_across_a_line_every_10_nm_would_add_uOhm_cm": {"r²SCAN": 10.5, "PBEsol": 9.86, "LAK": 10.9}, "copper_calculated_likewise": {"boundary": "Σ5 (210)[001] symmetric tilt boundary", "specific_resistance_fOhm_m2": {"r²SCAN": 0.142, "PBEsol": 0.14, "LAK": 0.146}, "this_boundary's_over_that": {"r²SCAN": 7.4, "PBEsol": 7.0, "LAK": 7.5}}, "the_boundary": {"about": "In r²SCAN, for the clean boundary in the periodic bicrystal. A bond joins unlike atoms within 3.2 Å. An atom is disturbed if its neighbours lie, as a root mean square, over a tenth of the shortest bond from their places in either grain.", "lattice_constants_A": [6.001, 6.001, 4.8], "energy_J_m2": 0.431, "excess_volume_A3_per_A2": -0.05, "repeat's_area_A2": 74.2, "the_boundary's_plane_is": "no mirror or glide plane", "disturbed_atoms_per_nm2": 48.5, "net_bonds_missing_per_nm2": 4.0, "shortest_distances_A": {"bicrystal": {"Al–Al": 2.58, "Al–Cu": 2.4, "Cu–Cu": 2.38}, "bulk": {"Al–Al": 2.7, "Al–Cu": 2.56, "Cu–Cu": 2.4}}}, "its_electrons": {"method": "r²SCAN", "percent_reflected_at_0.15_eV_below_the_Fermi_level_at_it_and_0.15_eV_above": [50, 50, 49]}, "structure": {"repeat_in_the_plane_A": [[6.0014, 0.0, 0.0], [3.0007, 12.3689, 0.0]], "lower_crystal": {"fills_the_heights_below_A": 3.251, "vectors_A": [[6.0014, 0.0, 0.0], [-3.0007, 12.3689, 0.0], [0.0, 4.6564, 1.1644]], "atoms_A": [["Cu", 8.234, 7.387, 4.124], ["Cu", 8.234, 9.716, 4.707], ["Al", 12.191, 5.991, 4.76], ["Al", 7.279, 8.055, 6.399], ["Al", 9.19, 5.727, 5.817], ["Al", 10.279, 8.32, 5.343]]}, "atoms_between_A": [["Al", 6.187, 8.782, 3.479], ["Cu", 2.229, 5.056, 3.536], ["Al", 6.19, 1.334, 3.584], ["Al", 4.275, 11.115, 4.068], ["Cu", 2.231, 7.386, 4.114], ["Al", 4.279, 3.671, 4.17], ["Al", 3.186, 1.071, 4.64], ["Cu", 8.225, 9.717, 4.693], ["Al", 6.189, 5.987, 4.753], ["Al", 1.273, 3.394, 5.234], ["Cu", 8.226, 12.051, 5.276], ["Al", 4.274, 8.323, 5.324], ["Al", 3.199, 5.734, 5.804], ["Cu", 5.225, 2.011, 5.854], ["Al", 6.183, 10.65, 5.912], ["Al", 7.271, 8.062, 6.381], ["Cu", 5.231, 4.331, 6.467], ["Al", 1.268, 0.625, 6.483], ["Al", 3.183, 10.394, 6.941], ["Cu", 5.244, 6.663, 7.016], ["Al", 3.192, 2.955, 7.109], ["Al", 4.229, 0.359, 7.525], ["Cu", 5.222, 8.992, 7.606], ["Al", 1.29, 5.249, 7.652], ["Al", 6.187, 2.689, 8.144], ["Cu", 5.186, 11.33, 8.173], ["Al", 3.204, 7.573, 8.2], ["Cu", 2.21, 1.303, 8.755], ["Al", 4.329, 5.002, 8.76], ["Al", 7.258, 9.942, 8.763], ["Al", 6.24, 7.334, 9.259], ["Al", 3.135, 12.273, 9.368], ["Cu", 2.221, 3.612, 9.42], ["Al", 4.198, 9.671, 9.831], ["Cu", 2.278, 5.951, 9.888], ["Al", 4.273, 2.27, 9.982], ["Al", 6.192, 12.013, 10.355], ["Cu", 2.256, 8.29, 10.423], ["Al", 6.24, 4.6, 10.652], ["Al", 1.31, 1.874, 11.053], ["Cu", 8.085, 10.58, 11.061], ["Al", 4.366, 6.964, 11.083], ["Al", 3.299, 4.468, 11.592], ["Cu", 5.172, 0.617, 11.6], ["Al", 6.179, 9.171, 11.632], ["Al", 4.104, 11.473, 12.007], ["Al", 7.36, 6.744, 12.103], ["Cu", 3.757, 9.03, 12.558], ["Al", 5.171, 2.839, 12.609], ["Al", 3.071, 0.465, 12.965], ["Cu", 5.551, 5.362, 12.951], ["Cu", 3.509, 6.648, 13.398], ["Al", 1.797, 2.817, 13.508], ["Al", 7.853, 10.419, 13.543], ["Al", 5.66, 7.921, 13.987], ["Cu", 3.642, 4.285, 14.046], ["Al", 5.892, 0.599, 14.076], ["Al", 4.767, 10.624, 14.45], ["Al", 1.557, 5.621, 14.591], ["Cu", 3.835, 1.981, 14.738], ["Al", 2.771, 8.265, 15.042], ["Cu", 6.813, 11.973, 15.199], ["Al", 5.785, 3.381, 15.262], ["Al", 4.669, 5.94, 15.626], ["Cu", 6.739, 9.614, 15.66], ["Al", 1.807, 1.016, 15.862], ["Cu", 6.719, 7.321, 16.293], ["Al", 2.784, 3.657, 16.318], ["Al", 2.849, 11.011, 16.334], ["Al", 4.689, 8.708, 16.909], ["Al", 4.756, 1.238, 16.915], ["Cu", 6.722, 5.01, 16.902], ["Al", 5.834, 11.267, 17.438], ["Cu", 0.767, 2.671, 17.501], ["Al", 2.77, 6.393, 17.519], ["Al", 7.705, 8.968, 17.969], ["Cu", 0.787, 0.322, 18.065], ["Al", 4.727, 4.066, 18.141], ["Al", 5.794, 6.665, 18.58], ["Cu", 3.76, 10.359, 18.612], ["Al", 2.804, 1.726, 18.714], ["Al", 1.719, 4.327, 19.168], ["Cu", 3.75, 8.041, 19.208], ["Al", 7.737, 11.764, 19.284], ["Al", 5.808, 1.987, 19.761], ["Cu", 3.758, 5.72, 19.798], ["Al", 5.802, 9.43, 19.847], ["Al", 4.724, 12.015, 20.333], ["Cu", 3.76, 3.385, 20.39], ["Al", 1.713, 7.106, 20.432], ["Al", 2.814, 9.701, 20.907], ["Cu", 3.768, 1.052, 20.971], ["Al", 5.807, 4.784, 21.013], ["Al", 4.724, 7.37, 21.488], ["Cu", 6.767, 11.089, 21.546], ["Al", 1.724, 2.445, 21.605]], "upper_crystal": {"fills_the_heights_above_A": 21.829, "vectors_A": [[-6.0014, 0.0, 0.0], [3.0007, -12.3689, 0.0], [0.0, -4.6564, 1.1644]], "atoms_A": [["Cu", 0.768, 4.981, 16.88], ["Cu", 0.768, 2.653, 17.462], ["Al", -3.188, 6.377, 17.516], ["Al", 1.724, 4.314, 19.155], ["Al", -0.188, 6.642, 18.573], ["Al", -1.277, 4.049, 18.098]]}}, "notes_on_the_results": {"doubts": ["Its disturbed atoms lie in separate layers, or spread over more than 9 Å, so it may include a fault beside the named boundary, and its values are those of the whole."]}, "run_times": ["r²SCAN relaxation between two leads, in our DFT code (168 atoms): 124 s on 32 vCPUs (AMD EPYC).", "r²SCAN transmission in our DFT code (252 atoms): 3,793 s on 32 vCPUs (AMD EPYC).", "PBEsol transmission in our DFT code (252 atoms): 5,932 s on 32 vCPUs (AMD EPYC 9755).", "LAK transmission in our DFT code, in which at least one calculation stopped for want of memory (252 atoms): 404 s on 32 vCPUs (AMD EPYC).", "LAK transmission in our DFT code (252 atoms): 398 s on one H100."]}